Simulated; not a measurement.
{"formula": "Ge4Te3Se", "space_group": "R3m", "property": "point defect", "of": {"defect": "Tb on Ge's site", "site": ["Ge", "9b", 0.1575, 0.8425, 0.3335]}, "method": {"name": "r²SCAN+rVV10 supercell at one k-point, searched from several starting structures in PBEsol, corrected for its size, and set against HSE06's band edges, with the 4f electrons of Tb held in the core, as many as Tb³⁺ has", "program": "VASP 6.6.1, with our DFT code for the band edges and the permittivity, and pydefect 0.10.1 for the correction", "known_error": "This sort of defect wasn't checked systematically, but donors' levels deeper than 0.1 eV were 0.4 eV from measured ones on average, and anion vacancies' 0.6 eV; any level at which the 4f shell of Tb gains or loses an electron is missing, and so is any charge that needs one; formation energies were 0.5 eV off for Schottky and Frenkel pairs, nearly all in halides, and a like calculation of neutral oxygen vacancies was 0.8 eV off."}, "notes": ["Charges from +1 to −1 were calculated, in a supercell of 48 atoms whose images lie 10.2 Å apart. There, at one mean-value k-point, away from Γ, VASP relaxed ten defect structures with PBEsol, and then, with r²SCAN+rVV10, the best at each charge that the defect held. A relaxation stops, often at its first step in the second functional, once it is predicted to gain under 4 meV more in the first or 8 meV in the second, and that gain is counted. One that runs out of steps may have up to 50 meV left. The size correction (after Kumagai and Oba) uses a static permittivity of 38 to 106 by axis, from our DFT code's perturbation theory with r²SCAN. That functional gives this crystal a direct gap of only 0.35 eV, so the permittivity is a rough one, from a coarse k-mesh that avoids the points of high symmetry. Of two sites it is on the one that is lowest at a charge of +1, by 0.33 eV in PBEsol. Its other charges were started only there, and on another site its levels may differ.", "The 4f electrons of Tb are held in the core, so any band edge, level or trapping that they would bring is left out.", "A DX centre isn't ruled out, since the search has missed that deep state of charge −1 in other such donors. Only the nearest neighbours are listed, so longer bonds may be left out.", "The remaining notes are on the crystal's structure and ground state.", "The ground state's two gaps alone don't show whether spin–orbit coupling has inverted the bands."], "caution": "Some of these results are doubtful; see the notes after them.", "structure": {"cell": {"a": 8.236, "c": 10.785}, "sites": [["Ge", "3a", 0, 0, 0], ["Ge", "9b", 0.1575, 0.8425, 0.3335], ["Te", "9b", 0.1664, 0.8336, 0.802], ["Se", "3a", 0, 0, 0.4559]], "relaxed_in": "r²SCAN+rVV10", "starting_structure": "an ordered model of a disordered alloy, made by putting other elements into a structure from the Materials Project or the Crystallography Open Database and relaxing it with the learned potential PET-OMat"}, "values": {"host_band_gap_eV": 0.48, "stable_charges": [1, 0], "transition_levels": [{"charges": "+1/0", "above_valence_band_eV": 0.48, "below_conduction_band_eV": 0.0, "kind": "shallow donor"}], "formation_energy_with_fermi_level_at_valence_band_top_eV": {"+1": 0.55, "0": 1.03, "-1": 1.78}, "formation_energy_with_fermi_level_in_mid_gap_eV": 0.79, "growth_for_these_energies": {"favours_the_defect": "most", "chemical_potentials_from_elements_at_0_K_eV": {"Tb": -4.8, "Ge": 0.0}, "in_equilibrium_with": ["the phases into which the crystal would decompose, in its place", "elemental Ge", "solid GeTe from Alexandria", "solid Tb₂Se₃ from the Materials Project"]}}, "ground_state": {"method": "r²SCAN+rVV10", "program": "our DFT code", "energy_above_hull_meV_per_atom": 47, "magnetic_order": "none"}, "notes_on_the_results": {"notes": ["Aligned by the mean electrostatic potential, HSE06's valence-band top lies 0.07 eV below r²SCAN+rVV10's, and its conduction-band bottom 0.09 eV above r²SCAN+rVV10's, whose gap is 0.33 eV with the supercell's settings. These values leave out spin–orbit coupling, which narrows the ground state's gap by 0.06 eV. Unless it is said below, a deep level stays put while those edges move, so its depth changes by that edge's shift.", "The level (+1/0) is shallow: no deeper state of its electron was found by a search that began in PBEsol, and a hydrogen-like model with a calculated band mass of 0.41 free-electron masses binds it by under 0.01 eV. No negative state was found to be stable in the gap (though the crossing (+1/−1) lies only 0.13 eV inside the conduction band).", "At a charge of +1, it has 2 Se at 2.89 to 2.95 Å and 4 Te at 3.00 to 3.06 Å, where Ge had 1 Se at 2.61 Å and 4 Te at 2.84 to 3.15 Å, and lies 0.5 Å off the site.", "At a charge of −1 it or the atoms near it can rearrange, but the best such structure that was found misses being stable by 0.26 eV where it comes nearest: it has 2 Se at 2.90 to 3.01 Å, 4 Te at 3.05 to 3.18 Å and 2 Ge at 3.08 to 3.22 Å, where Ge had 1 Se at 2.61 Å and 4 Te at 2.84 to 3.15 Å, and lies 0.5 Å off the site, and 2 Ge atoms have moved 0.8 to 0.9 Å towards the defect's site.", "These energies put the crystal 47 meV per atom above its competing phases of other formulas, so it is taken as level with them, which narrows the chemical potentials' range or fixes them.", "The remaining notes are on the crystal's structure and ground state.", "In r²SCAN+rVV10, a gap as narrow as this crystal's is often half the real one, or less."]}, "run_times": {"this_property": ["Our DFT code, r²SCAN single point, 2 runs (8 atoms): 6 s (54 k-points) and 7 s (196 k-points) on 4 vCPUs (AMD EPYC).", "Our DFT code, r²SCAN single point with band energies, 4 runs (8 atoms, 108 k-points): from 9 s (bands at 28 k-points) to 20 s (bands at 101 k-points) on 4 vCPUs (AMD EPYC), summing to 49 s.", "Our DFT code, HSE06 single point with band energies (8 atoms, 80 k-points, bands at 3 k-points): 69 s on 16 vCPUs (AMD EPYC).", "Our DFT code, r²SCAN DFPT permittivity and Born charges with their ground state (8 atoms, 50 k-points): 2.4 min on 4 vCPUs (AMD EPYC).", "Our DFT code, r²SCAN DFPT Γ-point phonons with their ground state (8 atoms, 50 k-points): 22 s on 16 vCPUs (AMD EPYC).", "pydefect, finite-size charge corrections, 9 runs: 2 to 3 s each on 4 vCPUs, summing to 19 s.", "Its runs, timed or not, include those on the perfect crystal, and any on an element, but not those behind its hull of competing phases."]}}